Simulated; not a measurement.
{"formula": "CuGa2Cl8", "space_group": "P2_1/c", "property": "electric field gradients and quadrupole couplings", "method": {"name": "r²SCAN+U+rVV10 (U = 3 eV on Cu)", "program": "dft", "known_error": "In our tests on 74 crystals, none a known magnet or with a U, 83 quadrupole couplings lay typically 10% from the measured ones, but small ones can be far off, and in four salts with nearly degenerate d orbitals Fe's Mössbauer splittings were mostly 1.6 to 3 times too large."}, "notes": ["The gradients are for atoms at rest. Vzz is the tensor's principal value of largest size. A coupling is the size of eQVzz/h, for the isotope's tabulated quadrupole moment Q (Stone, IAEA, INDC(NDS)-0833, 2021). A site's number counts its element's sites in the structure's order.", "The gradients are those of the magnetic state, whose order, uneven filling of the orbitals or slight distortion can give a site a gradient or an asymmetry that the structure's symmetry forbids. Where it makes a site's atoms differ, the largest is given. An NQR line leaves out the hyperfine field of that order, which would split it.", "The remaining notes are on the crystal's structure and ground state.", "In our tests on five chlorides and bromides, the gap in r²SCAN with a U was up to 1.5 eV too narrow.", "r²SCAN+U+rVV10 can choose the wrong magnetic order, or give one to a crystal that really has none."], "caution": "Some of these results are doubtful; see the notes after them.", "structure": {"cell": {"a": 6.352, "b": 7.347, "c": 11.996, "beta": 93.04}, "sites": [["Cu", "2a", 0, 0, 0], ["Ga", "4e", 0.1891, 0.2371, 0.6919], ["Cl", "4e", 0.1332, 0.7314, 0.3936], ["Cl", "4e", 0.1717, 0.2265, 0.3692], ["Cl", "4e", 0.3048, 0.0044, 0.1145], ["Cl", "4e", 0.3539, 0.006, 0.6369]], "relaxed_in": "r²SCAN+U+rVV10 (U = 3 eV on Cu)", "starting_structure": "a measured one from the Crystallography Open Database"}, "values": {"sites": {"Cu": {"Vzz_1e21_V_per_m2": -16.0, "asymmetry": 0.01, "Vzz_axis": "at 89° to its shortest bond (to Cl)", "isotope": "63Cu", "quadrupole_coupling_size_MHz": 85.2, "highest_NQR_line_MHz": 42.6}, "Ga": {"Vzz_1e21_V_per_m2": 7.35, "asymmetry": 0.9, "isotope": "69Ga", "quadrupole_coupling_size_MHz": 30.4, "highest_NQR_line_MHz": 17.1}, "Cl1": {"Vzz_1e21_V_per_m2": -15.3, "asymmetry": 0.36, "isotope": "35Cl", "quadrupole_coupling_size_MHz": 30.3, "highest_NQR_line_MHz": 15.5}, "Cl2": {"Vzz_1e21_V_per_m2": 18.9, "asymmetry": 0.22, "isotope": "35Cl", "quadrupole_coupling_size_MHz": 37.4, "highest_NQR_line_MHz": 18.8}, "Cl3": {"Vzz_1e21_V_per_m2": -14.9, "asymmetry": 0.35, "isotope": "35Cl", "quadrupole_coupling_size_MHz": 29.4, "highest_NQR_line_MHz": 15.0}, "Cl4": {"Vzz_1e21_V_per_m2": 20.7, "asymmetry": 0.03, "isotope": "35Cl", "quadrupole_coupling_size_MHz": 40.8, "highest_NQR_line_MHz": 20.4}}}, "ground_state": {"method": "r²SCAN+U+rVV10", "program": "dft", "energy_above_hull_meV_per_atom": 0, "magnetic_order": "ferromagnetic", "kind_of_order_is_decided_in_this_method": false}, "notes_on_the_results": {"notes": ["Among the atoms of Cu, Vzz lies along 2 different directions.", "By Löwdin's projections, Cu's d orbitals hold 9.41 electrons, and dxy + dx²−y² − (dxz + dyz)/2 − dz² is −0.55, with z along the axis of Vzz. These counts move charge from anions to cations, so they compare only between sites with like neighbours, and to about 0.03 electron. A positive imbalance makes Vzz more positive, but uneven p orbitals, which aren't counted, often outweigh it.", "Where the asymmetry is near 1, Vzz's sign and axis say little.", "The remaining notes are on the crystal's structure and ground state.", "Its volume ends 6% smaller than in the measured structure from which it began. The calculation leaves out thermal and zero-point expansion.", "The magnetic order is undecided, since the lowest states are too close to rank with confidence.", "The electrons with a U may settle in several states, and this is the lowest that a search found in this cell."]}, "run_times": {"this_property": ["r²SCAN+U+rVV10 single point with electric field gradients (22 atoms, 72 k-points, spin-polarised): 46 s on 16 vCPUs (AMD EPYC).", "r²SCAN+U+rVV10 single point (22 atoms, 72 k-points, spin-polarised): 72 s on 16 vCPUs (AMD EPYC).", "Together these used 31 vCPU-minutes."]}}